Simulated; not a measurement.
{"subject": "A step of wet etching: the Si–Br bond of Si(SiH₃)₃–Br, attacked in water by HF, with 6 further water molecules", "context": "The cluster is a free molecule that stands for one site of silicon after a halogen's etch, with no lattice to hold it. The etchant is met in dilute HF. Clusters and etchants are crossed systematically, so this needn't be a workable etch, and one step's rate isn't a film's etch rate.", "cluster_smiles": "[SiH3][Si:1]([SiH3])([SiH3])[Br:2]", "etchant_smiles": "[FH:3]", "numbered_atoms": "1 is the centre, 2 leaves it, and 3 or an atom like it attacks. Protons on N, O, S and halogens are free to move, so the names are of the starting forms.", "total_charge": 0, "method": {"search": "A learned potential (OrbMol-v2), with a correction for the solvent that we fitted to DFT, searched at random for the complexes, intermediates and saddles, with protons passing directly or by way of the other molecules. It kept only paths on which the named etchant breaks the named bond, though a water may bind the centre too, and which leave the cluster's other bonds whole. So an attack by another of the molecules, on another bond or on a capping group may be faster. Most of that search ran on a quicker network that we taught to copy the potential, which then refined the lowest. All structures are closed shells, so no path by way of radicals, or of the solid's own electrons and holes, was searched.", "structures_and_vibrations": "B3LYP-D4 in PySCF, in a C-PCM continuum of water with SMD's radii (but at least 2 Å for metals), then converged the lowest candidates, followed each saddle downhill to both its ends by relaxations in short steps, and gave the vibrations, by differences of its forces. Its basis is def2-SVP on H to F, and def2-TZVP on heavier atoms without the main groups' f functions, with diffuse functions on N, chalcogens and halogens. Every structure, vibration and energy here is from DFT or beyond. ", "energies": "Final energies are single points by PySCF, in the def2-TZVPD basis with density fitting, in SMD's continuum of water at 25 °C, with SMD18's radii for Br and I and at least 2 Å for each metal. Elements past Kr have def2's scalar-relativistic core potentials, and there is no other relativity, no spin–orbit coupling and no counterpoise correction. The second continuum is C-PCM, with 1.2 times the van der Waals radii (1.32 Å for H, and at least 2.4 Å for metals) and no surface tensions. The values in a vacuum are on the same structures. There most ions with two or more negative charges don't bind their last electrons, which only the basis holds in. CCSD(T) is a composite estimate of its basis limit in a vacuum, with ωB97M-V's solvation energy added: Hartree–Fock in quadruple zeta, MP2's correlation extrapolated from triple and quadruple zeta (both by PySCF), and Psi4's DLPNO-CCSD(T) less its local MP2 in triple zeta, with its normal cut-offs, but for a tight one on pairs and looser ones on triples. The bases are jun-cc-pV(n+d)Z for H, B to F and Al to Cl, cc-pwCVnZ for the d block, and aug-cc-pwCVnZ less its highest diffuse shell for the heavier p block, with core potentials from Cu on. The d block's outer cores and the heavier p block's d shells are correlated, and other cores are frozen. On 14 small reactions of ours, the local approximation was 0.014 eV (0.6% of their mean size) from canonical CCSD(T) on average, and at most 0.04 eV (3%), and bound every complex a little too weakly.", "charges_and_bond_orders": "Charges, Wiberg's bond orders (both in intrinsic atomic orbitals) and frontier levels are ωB97M-V's in SMD. Atoms are numbered by their lines in that point's own structure, and angles are in degrees.", "free_energies": "A free energy adds to each method's energy the zero-point and thermal terms of a rigid rotor and harmonic oscillator, with Grimme's free-rotor entropy for soft modes, at 1 mol/L. Each state is the lowest arrangement that was found for it, with no symmetry number or entropy of conformers, so values are for one bond. Changes of conformer and of hydrogen bonds, the moves of protons away from an intermediate's centre or within the reactants' and products' complexes, and a metal's uptake of water are all taken to be fast.", "barriers_and_rates": "The barrier is the largest rise in free energy along the path, from the separate reactants, their complex, or any intermediate that is reached before that rise's top. B3LYP-D4, with estimated thermal terms, judges which minima off the path are so reached. But where such a minimum seemed deep enough to raise the barrier, and its way in lay within about 30 kJ/mol of that top, ωB97M-V at 25 °C settles it for all methods. Every method's barrier is along the path that is lowest by ωB97M-V, which needn't be its own lowest. Rates are Eyring's, with no tunnelling or recrossing. The continuum is that of pure water at 25 °C at every temperature, which is a rough stand-in for a hot or concentrated bath, and its own entropy is counted in the energy. Bringing molecules together costs a gas's entropy here, so a barrier from the separate reactants probably grows too fast with temperature, by roughly 15 kJ/mol in 100 K, and these rates give no reliable activation energy."}, "known_errors": "These calculations missed their check against measurements, in every method. On 31 measured rates of molecules in water, ωB97M-V's barriers are 13 kJ/mol (17%) off on average, which is over a hundredfold in rate. It orders 49 of 53 clearly different pairs of molecules' rates rightly, but its differences are about as far off as the measured ones are large. Against 19 etch rates of Si, Ge and their compounds, each taken as one site's barrier, it's 27 kJ/mol (30%) off, and orders only 16 of 21 clear pairs rightly, so it doesn't predict selectivities. Its 22 activation energies are 30 kJ/mol (51%) too low on average. No molecule tested an oxidation, fluoride's attack on Si, or any bond of Si or Ge but Si–O, and nothing tested HfO₂, ZrO₂, a low-k film or any III–V compound but AlN. In our own tests, three new searches in place of the one, with an earlier and less thorough way of following them up, moved 102 barriers by 4 kJ/mol (6%) on average, 13 of them by over 10, and by at most 26. Converging and vibrating the structures again in a triple-zeta basis on every atom moved 21 smaller cases' barriers by 1.2 kJ/mol (1.4%) on average, and by at most 4. The forces leave out the grid's response. Adding it, on a finer grid, moved 34 structures' free energies by 0.3 kJ/mol on average (0.4% of a typical barrier), and by at most 3.", "separate_reactants": {"about": "The zero of every level is the cluster alone at 1 mol/L, and the etchant together with its waters at 1 mol/L, each in the continuum.", "cluster": {"centre": "Si2", "centre's_charge": 0.14, "centre's_neighbours": [{"atoms": "Si2–Br5", "group": "Br, which leaves", "length_ang": 2.303, "bond_order": 0.86, "charge": -0.32, "hydrogen_bonds_accepted": 0}, {"atoms": "Si2–Si1", "group": "SiH₃", "length_ang": 2.346, "bond_order": 0.97, "charge": 0.42, "angle_from_the_leaving_atom": 106}, {"atoms": "Si2–Si3", "group": "SiH₃", "length_ang": 2.346, "bond_order": 0.97, "charge": 0.42, "angle_from_the_leaving_atom": 106}, {"atoms": "Si2–Si4", "group": "SiH₃", "length_ang": 2.346, "bond_order": 0.97, "charge": 0.42, "angle_from_the_leaving_atom": 106}], "highest_filled_eV": -9.547, "lowest_empty_eV": 0.407}, "etchant_with_its_waters": {"molecules": "HF + 6 H₂O", "highest_filled_eV": -11.589}}, "mechanism": "associative: the centre takes a new group, and the bond breaks afterwards", "lowest_path_found": [{"point": "held point 1", "what": "No lower saddle was found for this part, in which Si2–F6 forms. In its place this is the structure relaxed with Si2–F6 held apart, from which DFT falls to the bonded side when it's let go.", "force_left_on_that_bond_eV_per_ang": 0.13, "free_energy_at_25_C_kJ_per_mol": {"ωB97M-V": 33.8, "PBE0-D3(BJ)": 37.0, "r²SCAN-D4": 32.0, "LC-ωPBE-D3(BJ)": 34.8, "ωB97M-V in C-PCM": 46.6}, "energy_without_thermal_terms_by_ωB97M-V_kJ_per_mol": -27.4, "centre": "Si2", "centre's_charge": 0.14, "centre's_neighbours": [{"atoms": "Si2–Br5", "group": "Br, which leaves", "length_ang": 2.32, "bond_order": 0.84, "charge": -0.34, "hydrogen_bonds_accepted": 0}, {"atoms": "Si2–Si1", "group": "SiH₃", "length_ang": 2.348, "bond_order": 0.98, "charge": 0.43, "angle_from_the_leaving_atom": 102}, {"atoms": "Si2–Si3", "group": "SiH₃", "length_ang": 2.348, "bond_order": 0.98, "charge": 0.42, "angle_from_the_leaving_atom": 103}, {"atoms": "Si2–Si4", "group": "SiH₃", "length_ang": 2.355, "bond_order": 0.97, "charge": 0.44, "angle_from_the_leaving_atom": 106}, {"atoms": "Si2–F6", "group": "F", "length_ang": 3.276, "bond_order": 0, "charge": -0.63, "hydrogen_bonds_accepted": 3, "angle_from_the_leaving_atom": 169}]}, {"point": "intermediate 1", "what": "an adduct", "molecules": "Si₄H₉BrF⁻ + H₃O⁺ + 5 H₂O", "free_energy_at_25_C_kJ_per_mol": {"ωB97M-V": -8.2, "PBE0-D3(BJ)": 3.2, "r²SCAN-D4": -0.4, "LC-ωPBE-D3(BJ)": 2.0, "ωB97M-V in C-PCM": -1.2}, "energy_without_thermal_terms_by_ωB97M-V_kJ_per_mol": -80.2, "centre": "Si2", "centre's_charge": 0.42, "centre's_neighbours": [{"atoms": "Si2–Br5", "group": "Br, which leaves", "length_ang": 2.895, "bond_order": 0.26, "charge": -0.69, "hydrogen_bonds_accepted": 0}, {"atoms": "Si2–Si1", "group": "SiH₃", "length_ang": 2.343, "bond_order": 0.98, "charge": 0.4, "angle_from_the_leaving_atom": 79}, {"atoms": "Si2–Si3", "group": "SiH₃", "length_ang": 2.341, "bond_order": 0.98, "charge": 0.4, "angle_from_the_leaving_atom": 80}, {"atoms": "Si2–Si4", "group": "SiH₃", "length_ang": 2.343, "bond_order": 0.98, "charge": 0.39, "angle_from_the_leaving_atom": 79}, {"atoms": "Si2–F6", "group": "F", "length_ang": 1.747, "bond_order": 0.44, "charge": -0.59, "hydrogen_bonds_accepted": 2, "angle_from_the_leaving_atom": 180}]}, {"point": "saddle 1", "what": "Between the two ends of its descents, Si2–Br5 goes from 2.98 to 3.01 Å, H26 moves from O8 to O10 and H29 moves from O10 to O7.", "unstable_mode_per_cm": "418i", "that_mode_mostly_changes": ["O10–H29", "O7–H29"], "free_energy_at_25_C_kJ_per_mol": {"ωB97M-V": -9.8, "PBE0-D3(BJ)": 0.6, "r²SCAN-D4": -5.1, "LC-ωPBE-D3(BJ)": -1.9, "ωB97M-V in C-PCM": 1.6}, "energy_without_thermal_terms_by_ωB97M-V_kJ_per_mol": -71.9, "note": "By ωB97M-V, with the thermal terms, it lies under a neighbouring minimum, and so is no barrier from that side.", "centre": "Si2", "centre's_charge": 0.46, "centre's_neighbours": [{"atoms": "Si2–Br5", "group": "Br, which leaves", "length_ang": 3.006, "bond_order": 0.2, "charge": -0.67, "hydrogen_bonds_accepted": 1}, {"atoms": "Si2–Si1", "group": "SiH₃", "length_ang": 2.347, "bond_order": 0.97, "charge": 0.39, "angle_from_the_leaving_atom": 79}, {"atoms": "Si2–Si3", "group": "SiH₃", "length_ang": 2.345, "bond_order": 0.97, "charge": 0.39, "angle_from_the_leaving_atom": 78}, {"atoms": "Si2–Si4", "group": "SiH₃", "length_ang": 2.346, "bond_order": 0.97, "charge": 0.4, "angle_from_the_leaving_atom": 78}, {"atoms": "Si2–F6", "group": "F", "length_ang": 1.71, "bond_order": 0.49, "charge": -0.61, "hydrogen_bonds_accepted": 1, "angle_from_the_leaving_atom": 180}], "other_changing_bonds": [{"atoms": "O7–H29", "length_ang": 1.167, "bond_order": 0.46}, {"atoms": "O8–H26", "length_ang": 1.579, "bond_order": 0.17}, {"atoms": "O10–H29", "length_ang": 1.255, "bond_order": 0.38}]}, {"point": "the products' complex", "molecules": "Si₄H₉F + Br⁻ + H₃O⁺ + 5 H₂O", "free_energy_at_25_C_kJ_per_mol": {"ωB97M-V": -24.4, "PBE0-D3(BJ)": -15.1, "r²SCAN-D4": -17.3, "LC-ωPBE-D3(BJ)": -16.4, "ωB97M-V in C-PCM": -17.4}, "energy_without_thermal_terms_by_ωB97M-V_kJ_per_mol": -89.3, "centre": "Si2", "centre's_charge": 0.51, "centre's_neighbours": [{"atoms": "Si2–Br5", "group": "Br, which leaves", "length_ang": 3.176, "bond_order": 0.13, "charge": -0.66, "hydrogen_bonds_accepted": 2}, {"atoms": "Si2–Si1", "group": "SiH₃", "length_ang": 2.351, "bond_order": 0.97, "charge": 0.39}, {"atoms": "Si2–Si3", "group": "SiH₃", "length_ang": 2.351, "bond_order": 0.97, "charge": 0.38}, {"atoms": "Si2–Si4", "group": "SiH₃", "length_ang": 2.352, "bond_order": 0.97, "charge": 0.38}, {"atoms": "Si2–F6", "group": "F", "length_ang": 1.68, "bond_order": 0.53, "charge": -0.62, "hydrogen_bonds_accepted": 0}]}], "barrier": {"at_25_C_kJ_per_mol": {"ωB97M-V": 33.8, "PBE0-D3(BJ)": 37.0, "r²SCAN-D4": 32.0, "LC-ωPBE-D3(BJ)": 34.8, "ωB97M-V in C-PCM": 46.6}, "range_over_the_methods_kJ_per_mol": 14.6, "that_range_as_percent_of_ωB97M-V's_barrier": 43, "by_ωB97M-V_it_runs": "from the separate reactants to held point 1", "its_parts_by_ωB97M-V_kJ_per_mol": {"energy_in_a_vacuum": -29.7, "the_continuum": 2.3, "zero_point_energy": 8.1, "thermal_enthalpy": 1.5, "minus_T_times_entropy": 51.6}, "the_same_rise_by_the_structures'_B3LYP-D4_kJ_per_mol": 44.2}, "rates": [{"celsius": 25, "barrier_by_ωB97M-V_kJ_per_mol": 33.8, "log10_of_the_rate_per_second_with_1_mol_per_L_of_etchant": {"ωB97M-V": 6.9, "PBE0-D3(BJ)": 6.3, "r²SCAN-D4": 7.2, "LC-ωPBE-D3(BJ)": 6.7, "ωB97M-V in C-PCM": 4.6}, "log10_of_the_dilute_rate_constant_from_the_separate_reactants_by_ωB97M-V_L_per_mol_s": 6.9}, {"celsius": 80, "barrier_by_ωB97M-V_kJ_per_mol": 44.0, "log10_of_the_rate_per_second_with_1_mol_per_L_of_etchant": {"ωB97M-V": 6.4, "PBE0-D3(BJ)": 5.9, "r²SCAN-D4": 6.6, "LC-ωPBE-D3(BJ)": 6.2, "ωB97M-V in C-PCM": 4.5}}], "no_reactants'_complex": "By ωB97M-V at 25 °C, the lowest that was found lies above both the separate reactants and a saddle or held point that leads on from it, so it's left out, and the path starts from the separate reactants.", "other_minima": [{"point": "intermediate 2", "what": "an adduct", "molecules": "Si₄H₁₁OBr + HF + 5 H₂O", "free_energy_at_25_C_kJ_per_mol": {"ωB97M-V": 19.1, "PBE0-D3(BJ)": 27.0, "r²SCAN-D4": 25.0, "LC-ωPBE-D3(BJ)": 25.1, "ωB97M-V in C-PCM": 26.3}, "energy_without_thermal_terms_by_ωB97M-V_kJ_per_mol": -47.5, "centre": "Si2", "centre's_charge": 0.33, "centre's_neighbours": [{"atoms": "Si2–Br5", "group": "Br, which leaves", "length_ang": 2.848, "bond_order": 0.28, "charge": -0.67, "hydrogen_bonds_accepted": 0}, {"atoms": "Si2–Si1", "group": "SiH₃", "length_ang": 2.34, "bond_order": 0.98, "charge": 0.42, "angle_from_the_leaving_atom": 81}, {"atoms": "Si2–Si3", "group": "SiH₃", "length_ang": 2.34, "bond_order": 0.98, "charge": 0.42, "angle_from_the_leaving_atom": 81}, {"atoms": "Si2–Si4", "group": "SiH₃", "length_ang": 2.34, "bond_order": 0.98, "charge": 0.41, "angle_from_the_leaving_atom": 81}, {"atoms": "Si2–O10", "group": "OH₂", "length_ang": 1.852, "bond_order": 0.46, "charge": -0.71, "hydrogen_bonds_accepted": 1, "angle_from_the_leaving_atom": 179}]}], "ways_into_side_wells": [{"from": "the reactants' complex", "to": "intermediate 2", "point": "held point 2", "what": "No lower saddle was found for this part, in which Si2–O10 forms. In its place this is the structure relaxed with Si2–O10 held apart, from which DFT falls to the bonded side when it's let go.", "force_left_on_that_bond_eV_per_ang": 0.08, "free_energy_at_25_C_kJ_per_mol": {"ωB97M-V": 37.1, "PBE0-D3(BJ)": 47.5, "r²SCAN-D4": 43.0, "LC-ωPBE-D3(BJ)": 44.1, "ωB97M-V in C-PCM": 43.4}, "energy_without_thermal_terms_by_ωB97M-V_kJ_per_mol": -25.6, "centre": "Si2", "centre's_charge": 0.14, "centre's_neighbours": [{"atoms": "Si2–Br5", "group": "Br, which leaves", "length_ang": 2.321, "bond_order": 0.84, "charge": -0.34, "hydrogen_bonds_accepted": 0}, {"atoms": "Si2–Si1", "group": "SiH₃", "length_ang": 2.356, "bond_order": 0.97, "charge": 0.43, "angle_from_the_leaving_atom": 107}, {"atoms": "Si2–Si3", "group": "SiH₃", "length_ang": 2.348, "bond_order": 0.97, "charge": 0.43, "angle_from_the_leaving_atom": 102}, {"atoms": "Si2–Si4", "group": "SiH₃", "length_ang": 2.347, "bond_order": 0.98, "charge": 0.42, "angle_from_the_leaving_atom": 102}, {"atoms": "Si2–O10", "group": "OH₂", "length_ang": 3.367, "bond_order": 0, "charge": -0.78, "hydrogen_bonds_accepted": 1, "angle_from_the_leaving_atom": 174}]}], "net_reaction": {"about": "That bond's reaction with the neutral reagent, between separate molecules in the continuum with no explicit water, each at 1 mol/L but for water, which is pure. Against eight measured equilibria, ωB97M-V's net reactions are 28 kJ/mol (109%) too favourable for the four in which HF replaces a borate's OH, and 6 (47%) off on average for the rest. Against the NBS tables (Wagman et al., J. Phys. Chem. Ref. Data 11, Suppl. 2, 1982), ωB97M-V in SMD hydrates a lone HF 14 kJ/mol (43%) too weakly, and a water 4 kJ/mol (16%) too strongly, which by itself makes the side with HF too high.", "smiles": "F + [SiH3][Si]([SiH3])([SiH3])Br >> Br + F[Si]([SiH3])([SiH3])[SiH3]", "free_energy_at_25_C_kJ_per_mol": {"ωB97M-V": -4.9, "PBE0-D3(BJ)": 5.1, "r²SCAN-D4": -7.2, "LC-ωPBE-D3(BJ)": -0.6, "CCSD(T)": -0.7, "ωB97M-V in C-PCM": -8.6}, "energy_without_thermal_terms_by_ωB97M-V_kJ_per_mol": 3.7}, "other_saddles_or_held_points": {"about": "These are the structures' own B3LYP-D4 energies, with no thermal terms, above the separate reactants. None is on the paths above.", "list": [{"between": ["intermediate 2", "a side reaction's product"], "is_a_saddle": true, "energy_kJ_per_mol": -32.4, "changing_bonds_ang": ["Si–Br 2.96", "F–H 1.07", "O–H 1.30", "O–H 1.17", "O–H 1.25"]}]}, "starts_in_the_search": 9901, "doubts": ["Some of these results are doubtful; see the notes after them."], "series": ["Si–Br, with H or SiH₃ on the centre, in which what changes is the number of SiH₃ groups on the centre", "Si(SiH₃)₃–Br with each etchant"], "structures_ang": {"the separate cluster": ["Si 1.921 -0.595 1.038", "Si -0.146 0.277 0.353", "Si -1.798 -1.371 0.111", "Si 0.032 1.670 -1.526", "Br -0.856 1.632 2.076", "H 1.742 -1.371 2.292", "H 2.877 0.517 1.278", "H 2.455 -1.486 -0.024", "H -1.923 -2.139 1.376", "H -3.098 -0.729 -0.208", "H -1.415 -2.291 -0.992", "H 0.496 0.867 -2.688", "H -1.294 2.265 -1.833", "H 1.008 2.754 -1.251"], "held point 1": ["Si 1.353 -2.418 0.142", "Si -0.988 -2.475 -0.029", "Si -2.148 -1.578 1.804", "Si -1.882 -1.763 -2.088", "Br -1.427 -4.748 0.116", "F -0.324 0.628 -0.843", "O 3.840 1.137 -0.975", "O -2.458 2.156 -0.573", "O 0.396 1.162 1.403", "O -1.482 2.896 1.863", "O 2.765 2.156 1.280", "O 1.709 0.336 -2.455", "H 1.884 -1.046 0.296", "H 1.745 -3.227 1.327", "H 1.937 -3.041 -1.074", "H -1.469 -1.952 3.071", "H -3.520 -2.150 1.808", "H -2.242 -0.102 1.711", "H -2.801 -0.615 -1.893", "H -2.665 -2.890 -2.663", "H -0.812 -1.402 -3.050", "H -0.280 1.866 1.689", "H 3.081 0.832 -1.539", "H 4.361 0.338 -0.801", "H -1.705 1.537 -0.758", "H -3.246 1.593 -0.552", "H 0.120 0.899 0.414", "H 1.333 1.574 1.381", "H -1.970 2.681 1.025", "H -2.076 2.632 2.583", "H 3.198 1.766 0.471", "H 3.316 1.877 2.028", "H 0.906 0.457 -1.883", "H 1.552 0.884 -3.237"], "intermediate 1": ["Si -0.778 1.586 -2.826", "Si 0.898 1.553 -1.189", "Si 1.863 3.612 -0.630", "Si 2.320 -0.307 -1.128", "Br 2.488 2.021 -3.563", "F -0.058 1.279 0.247", "O -0.240 -2.052 2.816", "O 0.208 -3.372 0.682", "O 0.871 0.274 2.660", "O -2.732 -1.491 2.661", "O -2.438 -0.122 0.340", "O -1.149 -2.020 -1.214", "H -0.601 0.491 -3.812", "H -0.809 2.888 -3.540", "H -2.120 1.403 -2.197", "H 1.475 4.680 -1.586", "H 3.345 3.526 -0.572", "H 1.394 4.040 0.722", "H 2.143 -1.178 -2.318", "H 2.029 -1.141 0.075", "H 3.743 0.107 -1.032", "H 0.581 0.678 1.817", "H -3.039 -0.921 3.383", "H -1.249 -1.842 2.807", "H 1.838 0.226 2.597", "H 1.147 -3.303 0.448", "H -0.279 -2.904 -0.051", "H 0.240 -1.151 2.750", "H -2.733 -0.922 1.850", "H -0.035 -2.586 1.952", "H -1.682 0.498 0.363", "H -3.163 0.368 -0.077", "H -1.695 -1.363 -0.722", "H -1.782 -2.556 -1.714"], "saddle 1": ["Si 0.657 2.385 -1.202", "Si -0.645 0.657 -2.112", "Si -0.550 -1.439 -1.066", "Si -0.738 0.605 -4.456", "Br 2.132 -0.258 -2.807", "F -2.229 1.168 -1.715", "O 0.663 -2.546 2.771", "O -1.101 0.564 2.506", "O -2.693 2.062 0.867", "O -1.679 -1.945 2.723", "O 3.428 -0.336 0.233", "O 1.629 -0.204 2.235", "H -0.244 3.411 -0.596", "H 1.460 3.071 -2.245", "H 1.559 1.906 -0.127", "H 0.536 -1.534 -0.066", "H -1.837 -1.687 -0.349", "H -0.393 -2.529 -2.063", "H -0.499 -0.761 -4.989", "H 0.235 1.543 -5.071", "H -2.099 1.023 -4.905", "H -2.616 1.779 -0.065", "H 0.925 -2.835 3.662", "H 1.119 -1.650 2.594", "H -0.170 0.492 2.212", "H -1.578 -0.938 2.603", "H -1.589 1.119 1.849", "H -2.426 2.994 0.860", "H -0.482 -2.321 2.757", "H -2.093 -2.277 1.908", "H 3.032 -0.323 -0.669", "H 3.905 -1.179 0.280", "H 2.104 0.216 2.969", "H 2.278 -0.235 1.478"], "the products' complex": ["Si 3.087 1.294 -3.097", "Si 2.476 -0.842 -2.329", "Si 2.565 -1.114 0.004", "Si 0.568 -1.760 -3.354", "Br 0.122 1.036 -1.322", "F 3.724 -1.822 -2.881", "O -3.168 1.779 2.789", "O -4.093 0.132 0.869", "O 0.783 2.237 1.680", "O -1.814 -1.205 0.089", "O -0.803 -1.497 2.594", "O -0.801 0.968 3.274", "H 2.090 1.858 -4.043", "H 3.296 2.251 -1.981", "H 4.381 1.179 -3.832", "H 3.676 -2.058 0.325", "H 2.852 0.161 0.707", "H 1.316 -1.700 0.549", "H -0.418 -2.254 -2.360", "H -0.101 -0.794 -4.262", "H 0.990 -2.930 -4.180", "H 0.620 1.924 0.759", "H -3.756 1.689 3.555", "H -1.765 1.298 3.100", "H -3.315 -0.366 0.521", "H -3.551 1.188 2.083", "H -4.460 0.599 0.103", "H 0.582 3.186 1.665", "H -1.224 -0.568 -0.381", "H -1.867 -1.978 -0.494", "H -1.140 -1.484 1.661", "H 0.097 -1.855 2.533", "H -0.768 -0.030 3.014", "H -0.178 1.478 2.643"], "intermediate 2": ["Si -2.102 -2.639 -0.109", "Si -1.834 -0.420 0.583", "Si -1.153 -0.068 2.793", "Si -3.161 1.213 -0.440", "Br -4.303 -0.982 1.888", "F 2.646 2.230 -1.966", "O 0.043 -0.627 -2.806", "O 2.716 -0.146 -2.196", "O 2.502 -1.148 0.315", "O -0.210 -0.088 -0.243", "O 1.034 2.043 0.237", "O 2.913 1.057 2.006", "H -3.348 -2.811 -0.897", "H -0.960 -3.047 -0.980", "H -2.125 -3.558 1.057", "H 0.288 0.311 2.843", "H -1.315 -1.307 3.594", "H -1.928 1.031 3.422", "H -3.705 2.172 0.555", "H -2.339 1.994 -1.412", "H -4.284 0.604 -1.197", "H 2.696 1.187 -2.078", "H -0.405 -0.011 -3.408", "H -0.272 -1.511 -3.054", "H 1.827 -0.387 -2.546", "H 2.726 -0.526 -1.273", "H 1.528 -1.123 0.299", "H 2.738 -0.424 0.936", "H 0.296 0.815 -0.055", "H -0.142 -0.282 -1.228", "H 1.567 2.243 -0.564", "H 1.701 1.784 0.916", "H 2.589 0.931 2.912", "H 3.777 1.489 2.097"], "held point 2": ["Si -2.570 -2.579 0.070", "Si -2.678 -0.408 0.978", "Si -1.384 -0.133 2.919", "Si -2.538 1.269 -0.658", "Br -4.836 -0.136 1.790", "F 1.558 2.685 -1.565", "O 0.298 -0.880 -2.976", "O 2.516 0.641 -2.356", "O 3.172 -0.763 -0.129", "O 0.407 -1.141 -0.155", "O 0.506 1.485 0.716", "O 2.974 1.074 2.017", "H -3.925 -3.191 0.119", "H -2.126 -2.531 -1.345", "H -1.641 -3.431 0.854", "H 0.021 -0.565 2.735", "H -2.003 -0.975 3.977", "H -1.427 1.284 3.360", "H -2.492 2.608 -0.019", "H -1.363 1.092 -1.542", "H -3.771 1.181 -1.486", "H 1.985 1.799 -1.922", "H -0.480 -0.389 -3.284", "H 0.370 -1.645 -3.569", "H 1.758 0.092 -2.674", "H 2.854 0.156 -1.553", "H 2.240 -1.082 -0.084", "H 3.231 -0.133 0.622", "H 0.390 -0.194 0.125", "H 0.283 -1.110 -1.126", "H 0.794 1.993 -0.069", "H 1.320 1.401 1.256", "H 2.985 0.691 2.909", "H 3.572 1.837 2.064"]}, "notes_on_the_results": {"doubts": ["The highest point of the climb is held point 1, and no saddle, so the barrier is only a rough one."]}, "run_times": ["search by a learned potential (OrbMol-v2) plus a model of solvation (34 atoms): 864 s on 32 vCPUs (AMD EPYC).", "convergence of saddles, with the descents to their ends, by B3LYP-D4 in C-PCM water, in PySCF, 11 runs (34 atoms): 109 to 2,000 s each on 16 vCPUs (AMD EPYC, Intel Xeon).", "relaxation of the lowest candidates by B3LYP-D4 in C-PCM water, in PySCF, 5 runs (34 atoms): 482 to 1,000 s each on 16 vCPUs (AMD EPYC).", "vibrations by B3LYP-D4 in C-PCM water, in PySCF, 7 runs (34 atoms): 1,102 to 2,133 s each on 32 vCPUs (AMD EPYC, Intel Xeon).", "def2-TZVPD single points in PySCF, in four functionals in SMD water, and in ωB97M-V also in C-PCM and a vacuum, 10 runs (34 atoms): 827 to 1,287 s each on 8 vCPUs (AMD EPYC, Intel Xeon).", "search by a learned potential (OrbMol-v2) plus a model of solvation, 4 runs (14 to 20 atoms): 19 to 680 s each on 16 vCPUs (AMD EPYC, Intel Xeon).", "relaxation of the lowest candidates by B3LYP-D4 in C-PCM water, in PySCF (14 atoms): 30 s on 8 vCPUs (Intel Xeon).", "vibrations by B3LYP-D4 in C-PCM water, in PySCF, 3 runs (14 to 20 atoms): 146 to 299 s each on 16 vCPUs (AMD EPYC, Intel Xeon).", "relaxation of the lowest candidates by B3LYP-D4 in C-PCM water, in PySCF, 8 runs (2 to 20 atoms): 12 to 297 s each on 4 vCPUs (AMD EPYC, Intel Xeon).", "search by a learned potential (OrbMol-v2) plus a model of solvation, 2 runs (2 atoms): 11 to 18 s each on 4 vCPUs (AMD EPYC).", "vibrations by B3LYP-D4 in C-PCM water, in PySCF, 2 runs (2 atoms): 7 s each on 4 vCPUs (AMD EPYC).", "def2-TZVPD single points in PySCF, in four functionals in SMD water, and in ωB97M-V also in C-PCM and a vacuum, 5 runs (2 to 20 atoms): 11 to 288 s each on 4 vCPUs (AMD EPYC, Intel Xeon)."]}